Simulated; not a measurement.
{"formula": "Sr3Cu2Fe2O5Se2", "space_group": "I4/mmm", "property": "phonon spectrum", "method": {"name": "harmonic phonons by finite displacements in r²SCAN", "program": "The DFT code for the forces and phonopy 4.13 for the interpolation, with our own scripts for the force constants and sums", "known_error": "In our tests of r²SCAN on magnetic insulators, mostly with a U, the highest optical frequency at Γ, without any longitudinal shift, was typically 1% from the measured one and at worst 35% (17 crystals), and the entropy, which lacks the spins' part, up to 22% too low (4)."}, "notes": ["The force constants are from frozen waves at 8 distinct wavevectors, on a superlattice that is at least 11 Å across.", "Its magnetic state has less symmetry than its space group, as has any distortion that comes with it, which can split modes, and where it makes two kinds of one named point, the softer is listed.", "The LO–TO splitting is from Born charges and ε∞ found by perturbation theory with PBEsol+U, on the crystal as relaxed in PBEsol+U, with a U of 3.5 eV on Fe, so the longitudinal modes and the highest frequency are less sure than the rest.", "The optical frequencies at Γ are without the shift of the longitudinal modes.", "The sums over the modes are given whether or not the crystal survives to each temperature, and leave out anharmonicity, thermal expansion and the spins' part.", "An instability between the calculated wavevectors could be missed, as could a weak one to a uniform strain.", "The Debye temperature is that of a Debye spectrum with the same mean frequency, and can lie far from the usual one, which rests on the sound waves.", "The dispersion's lines are in the reciprocal axes of the conventional cell, and run from Γ up to the wave that doubles the primitive cell. A point with * is interpolated, which is least sure for the lowest branches, and can make a real mode imaginary. At ζ = 0 the longitudinal modes have their shift for that direction. The moments make some equivalent directions unlike. Each line is only one of those, and its indices don't say which.", "Wavevectors q are in the reciprocal axes of the conventional cell.", "The remaining notes are on the crystal's structure and ground state.", "r²SCAN can choose the wrong magnetic order, or give one to a crystal that really has none."], "caution": "The crystal's structure or ground state is in some doubt; see the notes after the results.", "structure": {"cell": {"a": 3.943, "c": 27.14}, "sites": [["Sr", "2a", 0, 0, 0], ["Sr", "4e", 0, 0, 0.1367], ["Cu", "4d", 0, 0.5, 0.25], ["Fe", "4e", 0, 0, 0.4311], ["O", "2b", 0, 0, 0.5], ["O", "8g", 0, 0.5, 0.0783], ["Se", "4e", 0, 0, 0.3064]], "relaxed_in": "r²SCAN", "starting_structure": "a calculated one from the Materials Project"}, "values": {"has_imaginary_modes": false, "highest_frequency_cm-1": 764, "optical_frequencies_at_gamma_cm-1": [52, 52, 60, 60, 75, 90, 90, 92, 92, 102, 130, 130, 134, 134, 165, 165, 167, 167, 167, 182, 182, 182, 187, 233, 242, 242, 245, 266, 275, 275, 276, 276, 359, 457, 504, 504, 510, 510, 737], "highest_longitudinal_frequency_at_gamma_cm-1": 764, "frequencies_at_zone_boundary_cm-1": {"q = (0, 0, 1)": [29, 29, 37, 37, 52, 56, 65, 65, 86, 86, 94, 94, 102, 136, 136, 142, 145, 158, 158, 171, 176, 176, 178, 178, 181, 197, 233, 242, 242, 245, 266, 275, 275, 276, 276, 432, 457, 504, 504, 510, 510, 760], "q = (1/2, 0, 1/2)": [59, 59, 62, 68, 72, 83, 86, 87, 89, 117, 117, 120, 126, 126, 148, 149, 161, 162, 164, 165, 165, 183, 184, 189, 196, 242, 252, 276, 277, 288, 301, 352, 354, 356, 365, 409, 436, 469, 477, 498, 547, 718], "q = (1/2, 1/2, 0)": [68, 70, 72, 72, 74, 76, 77, 86, 86, 113, 113, 136, 139, 142, 143, 149, 150, 173, 176, 182, 182, 186, 186, 186, 189, 201, 273, 273, 306, 306, 311, 311, 312, 325, 328, 363, 363, 467, 475, 566, 611, 714]}, "dispersion_cm-1": {"(ζ, 0, 0)": {"ζ = 0": [0, 0, 0, 52, 52, 60, 61, 75, 90, 92, 92, 99, 102, 130, 130, 134, 135, 165, 165, 167, 167, 175, 182, 182, 182, 187, 233, 242, 245, 251, 266, 275, 275, 276, 359, 374, 457, 504, 504, 509, 548, 737], "ζ = 1/2*": [59, 59, 62, 68, 71, 83, 86, 87, 90, 115, 119, 120, 126, 126, 148, 148, 161, 162, 163, 164, 166, 183, 184, 189, 196, 242, 252, 276, 277, 288, 301, 352, 354, 356, 365, 409, 436, 469, 477, 498, 547, 718], "ζ = 1": [29, 29, 37, 37, 52, 56, 65, 65, 86, 86, 94, 94, 102, 136, 136, 142, 145, 158, 158, 171, 176, 176, 178, 178, 181, 197, 233, 242, 242, 245, 266, 275, 275, 276, 276, 432, 457, 504, 504, 510, 510, 760]}, "(ζ, ζ, 0)": {"ζ = 0": [0, 0, 0, 52, 52, 60, 61, 75, 90, 92, 92, 99, 102, 130, 130, 134, 135, 165, 165, 167, 167, 175, 182, 182, 182, 187, 233, 242, 245, 251, 266, 275, 275, 276, 359, 374, 457, 504, 504, 509, 548, 737], "ζ = 1/4*": [55, 62, 62, 66, 73, 74, 78, 90, 101, 106, 107, 110, 113, 142, 145, 146, 158, 164, 172, 175, 177, 177, 182, 186, 219, 228, 249, 255, 256, 277, 278, 308, 321, 322, 389, 416, 424, 425, 445, 548, 600, 723], "ζ = 1/2": [68, 70, 72, 72, 74, 76, 77, 86, 86, 113, 113, 136, 139, 142, 143, 149, 150, 173, 176, 182, 182, 186, 186, 186, 189, 201, 273, 273, 306, 306, 311, 311, 312, 325, 328, 363, 363, 467, 475, 566, 611, 714]}, "(0, 0, ζ)": {"ζ = 0": [0, 0, 0, 52, 52, 60, 60, 87, 90, 90, 92, 92, 102, 130, 134, 134, 146, 165, 165, 167, 167, 171, 182, 182, 187, 191, 233, 242, 242, 245, 266, 275, 275, 276, 276, 429, 457, 504, 504, 509, 509, 764], "ζ = 1/2*": [17, 17, 28, 46, 46, 63, 63, 76, 88, 88, 93, 93, 102, 135, 135, 136, 146, 160, 160, 171, 172, 172, 180, 180, 183, 195, 233, 242, 242, 245, 266, 275, 275, 276, 276, 430, 457, 504, 504, 510, 510, 762], "ζ = 1": [29, 29, 37, 37, 52, 56, 65, 65, 86, 86, 94, 94, 102, 136, 136, 142, 145, 158, 158, 171, 176, 176, 178, 178, 181, 197, 233, 242, 242, 245, 266, 275, 275, 276, 276, 432, 457, 504, 504, 510, 510, 760]}}, "density_of_states": {"bin_width_cm-1": 40, "percent_of_modes": [0, 15, 13, 13, 17, 5, 7, 7, 4, 4, 3, 3, 2, 2, 2, 1, 0, 1, 1]}, "mean_frequency_cm-1": 228, "mean_frequency_by_element_cm-1": {"Sr": 128, "Cu": 95, "Fe": 252, "O": 365, "Se": 146}, "debye_temperature_of_the_mean_frequency_K": 438, "widest_gap_cm-1": 103, "branch_groups": [{"branches": 41, "range_cm-1": [0, 611], "kinetic_energy_percent": {"O": 34, "Sr": 22, "Cu": 15, "Se": 15, "Fe": 14}}, {"branches": 1, "range_cm-1": [714, 764], "kinetic_energy_percent": {"O": 94}}], "zero_point_energy_meV_per_atom": 42.5, "vibrational_free_energy_meV_per_atom": {"50 K": 42, "100 K": 39, "200 K": 22, "298 K": -4, "600 K": -125, "1000 K": -344}, "vibrational_entropy_J_per_K_mol_atoms": {"50 K": 3.3, "100 K": 10.0, "200 K": 21.5, "298 K": 29.8, "600 K": 46.0, "1000 K": 58.5}, "isochoric_heat_capacity_J_per_K_mol_atoms": {"50 K": 6.4, "100 K": 13.2, "200 K": 19.5, "298 K": 22.0, "600 K": 24.1, "1000 K": 24.6}, "isochoric_specific_heat_at_298_K_J_per_g_K": 0.416, "mean_on_site_force_constant_N_per_m": {"Sr": 101, "Cu": 40, "Fe": 246, "O": 150, "Se": 111}, "rms_displacement_along_one_axis_at_298_K_Å": {"Sr": 0.093, "Cu": 0.137, "Fe": 0.072, "O": 0.098, "Se": 0.092}, "rms_displacement_along_one_axis_at_0_K_Å": {"Sr": 0.042, "Cu": 0.057, "Fe": 0.039, "O": 0.061, "Se": 0.042}, "rms_displacement_by_axis_at_298_K_Å": {"Sr": {"c": 0.103, "perpendicular to c": 0.088}, "Cu": {"c": 0.125, "perpendicular to c": 0.142}, "Fe": {"c": 0.072, "perpendicular to c": 0.072}, "O": {"c": 0.108, "perpendicular to c": 0.093}, "Se": {"c": 0.098, "perpendicular to c": 0.088}}}, "ground_state": {"method": "r²SCAN", "program": "dft", "energy_above_hull_meV_per_atom": 0, "magnetic_order": "antiferromagnetic"}, "notes_on_the_results": {"notes": ["The zone's boundary is listed only where a wave doubles the cell. The softest mode there has 44% of its kinetic energy on Sr, 19% on Fe, 13% on Se, 12% on O and 11% on Cu, and moves the atoms mostly perpendicular to c. Sr moves furthest.", "The forces are those of its calculated antiferromagnetic order at 0 K.", "The remaining notes are on the crystal's structure and ground state.", "Without a U, the gap in r²SCAN of a compound with moments on an open d shell can be several times too narrow."]}, "run_times": {"this_property": ["r²SCAN single point, 41 runs (spin-polarised): from 62 s (28 atoms, 160 k-points) to 8.7 min (56 atoms, 80 k-points) on 16 vCPUs (AMD EPYC), summing to 2.9 h.", "r²SCAN single point, 48 runs (56 atoms, 80 k-points, spin-polarised): 4.1 to 6.8 min each on 16 vCPUs (AMD EPYC), summing to 4.3 h.", "PBEsol+U single point (28 atoms, 20 k-points, spin-polarised): 26 s on 4 vCPUs (AMD EPYC).", "PBEsol+U single point, 2 runs (28 atoms, spin-polarised): 20 s (100 k-points) and 49 s (160 k-points) on 16 vCPUs (AMD EPYC).", "PBEsol+U relaxation (28 atoms, 60 k-points, spin-polarised, 6 steps): 41 s on 16 vCPUs (AMD EPYC).", "PBEsol+U single point with band energies, 2 runs (28 atoms, 100 k-points, spin-polarised): 37 s (bands at 19 k-points) and 63 s (bands at 78 k-points) on 16 vCPUs.", "PBEsol+U DFPT permittivity and Born charges with their ground state (28 atoms, 100 k-points, 384-point k-mesh for the field's response in a reduced basis, spin-polarised): 34 min on 32 vCPUs (Intel Xeon).", "phonopy, phonon spectrum and thermal properties from given force constants (14 atoms): 5 s on 4 vCPUs (AMD EPYC).", "phonopy, phonon density of states from given force constants (14 atoms): 3 s on 4 vCPUs (AMD EPYC).", "phonopy, phonon dispersion from given force constants (14 atoms): 2 s on 4 vCPUs (AMD EPYC).", "Together these used 134 vCPU-hours."]}}